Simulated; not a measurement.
{"formula": "Fe4SnP12", "space_group": "Im-3", "property": "relaxed structure and formation energy", "method": {"name": "r²SCAN", "program": "dft", "known_error": "On magnetic metals in our tests, it missed measured formation enthalpies by 0.08 eV per atom and volumes by 2% on average. Its competing phases and elements may have used any of our builds. Put on one zero, their energies agreed within 0.13 meV per atom in nine of ten, but about one magnetic run in fifty ended in another state."}, "notes": ["A learned potential took the relaxation's first steps, and DFT finished it. No distortion of lower symmetry was looked for, except any that an order of spins or orbitals brings, so the crystal may be unstable against one.", "The values with spin–orbit coupling rest on a further run, with no atom moved and the spins started along c. All the others leave it out.", "The hull is built from a list of measured and predicted phases of these elements, in the same method. Most of those were relaxed by a learned potential and then loosely by DFT, which in a few left the potential's cell as it was.", "In our tests the cohesive energies of 22 transition metals missed by 0.4 eV per atom on average, and a compound carries its elements' errors in proportion.", "Our list of phases has no other structure of this formula, so none was compared.", "r²SCAN puts the magnetic metals Cr, Fe and Co too low in energy beside many of their compounds, so one that has been made can seem unstable, most of all where that element is among its competing phases. In our tests, the formation energies of CoSb, Co₂P, Zr₂Co, HfCo₂, FeGe, FeSi and Cr₃Si lay about 0.1 to 0.2 eV per atom above measured ones, but those of Pt's alloys with Cr or Fe (CrPt₃, FePt, FePt₃ and Fe₃Pt) lay about as far below. r²SCAN puts grey tin, the reference for Sn, about 0.1 eV per atom too far below white tin, the metal (against the real difference in Mehl et al., arXiv:2010.07168). So a metal's formation energy can be about 0.1 eV too high for each Sn atom, as our fit to measured intermetallics also finds, with a wide scatter. That changes its energy above the hull only where elemental Sn is a competing phase.", "r²SCAN can give a metal moments that are too large, or that the real one lacks, and can choose the wrong order."], "caution": "Some of these results are doubtful; see the notes after them.", "structure": {"cell": {"a": 7.826}, "sites": [["Fe", "8c", 0.25, 0.25, 0.25], ["Sn", "2a", 0, 0, 0], ["P", "24g", 0, 0.147, 0.3538]], "relaxed_in": "r²SCAN", "before_relaxation": {"source": "a calculated one from the Alexandria database", "space_group": "Im-3", "cell": {"a": 7.828}, "sites": [["Fe", "8c", 0.25, 0.25, 0.25], ["Sn", "2a", 0, 0, 0], ["P", "24g", 0, 0.1492, 0.3539]]}}, "values": {"formation_energy_eV_per_atom": -0.237, "energy_above_hull_meV_per_atom": 124, "cohesive_energy_eV_per_atom": 3.92, "band_gap_eV": 0.0, "states_at_fermi_level_per_eV_per_atom": 0.18, "unenhanced_sommerfeld_coefficient_mJ_per_K2_per_mol_of_atoms": 0.42, "density_g_per_cm3": 4.95, "volume_Å3_per_atom": 14.1, "magnetic_order": "antiferromagnetic", "kind_of_order_is_decided_in_this_method": true, "net_moment_μB_per_formula_unit": 0.0, "formation_energy_with_spin_orbit_eV_per_atom": -0.236, "band_gap_with_spin_orbit_eV": 0.0, "states_at_fermi_level_with_spin_orbit_per_eV_per_atom": 0.18, "dimensions_of_bonding": 3, "is_polar": false, "nearest_neighbours_Å": {"Fe–P": 2.27, "Sn–P": 3.0}, "neighbours": {"Fe": "6 P at 2.27 Å [FeP₆ octahedron, angles 83 to 97°]", "Sn": "12 P at 3.00 Å [distorted SnP₁₂ icosahedron]", "P": "2 Fe at 2.27 Å, 2 P at 2.29 and 2.30 Å and 1 Sn at 3.00 Å"}, "shortest_distances_of_other_pairs_Å": {"Fe–Sn": 3.39, "Fe–Fe": 3.91}, "lowest_mixture_of_other_formulas": [{"formula": "FeP4", "space_group": "C2/c", "share_of_atoms": 0.588, "formation_energy_eV_per_atom": -0.353, "structure_is_from": "the Materials Project"}, {"formula": "FeP2", "space_group": "Pnnm", "share_of_atoms": 0.353, "formation_energy_eV_per_atom": -0.433, "structure_is_from": "the Materials Project"}, {"formula": "Sn", "share_of_atoms": 0.059}], "energy_above_that_mixture_meV_per_atom": 124}, "notes_on_the_results": {"notes": ["The states at the Fermi level are averaged over about 0.1 eV. Its bands overlap so little that this average may be what gives it most of them, so they and the Sommerfeld coefficient are only rough.", "Through its 6 P, Fe shares faces with 2 Sn, and corners with 6 Fe (Fe–P–Fe 119°). Through its 12 P, Sn shares faces with 8 Fe.", "The formation energy is relative to ferromagnetic bcc Fe, grey Sn and black P (measured enthalpies usually start from red P or else from white P, which lies higher).", "It has no gap, as the valence and conduction bands overlap, by at least 0.05 eV.", "With spin–orbit coupling it has no gap, as the valence and conduction bands overlap by at least 0.06 eV. Without it there is none, as they overlap by at least 0.05 eV. The two overlaps come from different k-points, so a change in them needn't all be the coupling's.", "Its bands, in r²SCAN, touch or overlap only slightly, and that functional can close a real gap."]}, "run_times": {"relaxation_and_ground_state": ["The learned potential PET-OMat, first guess at the structure, which DFT may not use (17 atoms): 10 s on 4 vCPUs (AMD EPYC).", "r²SCAN single point, 4 runs (17 atoms): from 8 s (6×6×6 k-mesh, light settings) to 16 s (6×6×6 k-mesh, spin-polarised, light settings) on 4 vCPUs (AMD EPYC), summing to 46 s.", "r²SCAN single point, 8 runs (spin-polarised, light settings): from 7 s (17 atoms, 6×6×6 k-mesh) to 28 s (34 atoms, 108 k-points) on 16 vCPUs, summing to 2.3 min.", "r²SCAN relaxation, 11 runs (spin-polarised): from 11 s (17 atoms, 8×8×8 k-mesh, 2 steps) to 27 s (17 atoms, 6×6×6 k-mesh, 6 steps) on 16 vCPUs (AMD EPYC), summing to 3.4 min.", "r²SCAN single point with band energies, 2 runs (34 atoms, 256 k-points, spin-polarised): 20 s (bands at 6 k-points) and 22 s (bands at 35 k-points) on 16 vCPUs (AMD EPYC).", "r²SCAN single point with density of states (34 atoms, 54 k-points, 432-point k-mesh for the density of states, spin-polarised): 23 s on 16 vCPUs (AMD EPYC).", "r²SCAN+SOC single point with density of states (34 atoms, 54 k-points, 432-point k-mesh for the density of states): 3.1 min on 16 vCPUs (AMD EPYC).", "r²SCAN+SOC single point with band energies (34 atoms, 54 k-points, bands at 9 k-points): 64 s on 16 vCPUs (AMD EPYC).", "Together these used 3.0 vCPU-hours."]}}